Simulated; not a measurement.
{"formula": "TaAl3", "space_group": "I4/mmm", "property": "optical response and colour of a metal", "method": {"name": "r²SCAN", "program": "dft", "known_error": "In our tests on 21 metals, its reflectance near 633 nm missed the measured one by 4 percentage points in the median, but by 19 to 28 in copper, TiN and AuAl₂, and in an earlier test by 38 in VN."}, "notes": ["The spectrum is that of independent particles, without local fields or spin–orbit coupling. The free electrons' damping isn't calculated, but taken as 0.1 eV. The transitions between bands are smeared by 0.1 eV, and their lifetimes, which would smooth peaks and dips, are left out.", "A reflectance is a flat surface's at normal incidence, and the colour is that of its mirror reflection in daylight. They and ε are means over polarisations. The film is free-standing and has that mean ε, and the sunlight is AM1.5G. The sphere is far smaller than the wavelength, and a value for a range is a mean over photon energy. The dip is the lowest clear local minimum from 390 to 750 nm, and its place is only rough.", "The lowest plasmon is taken as the first energy at which ε₁ rises through zero with an ε₂ under 2, or under 5 if that zero is sharp. The strongest peak of energy loss can lie far higher. Over 8 eV ε₁ often grazes zero, so the plasmon can be many eV wide, and another zero could have counted. Its energy hasn't been tested against measurement.", "The remaining notes are on the crystal's structure and ground state.", "A crystal with this formula and space group has been made, but this one began from another, predicted structure, and needn't have the same arrangement of atoms."], "values": {"unscreened_plasma_energy_of_free_electrons_eV": 4.32, "least_unscreened_plasma_energy_over_polarisations_eV": 3.32, "polarisation_of_plasmon_and_onset": "across c", "lowest_plasmon_eV": 17.9, "interband_onset_eV": null, "reflectance_percent": {"450 nm": 52, "550 nm": 50, "633 nm": 54, "650 nm": 56}, "permittivity_at_633_nm": {"ε1": 0.6, "ε2": 23}, "dip_in_reflectance": {"wavelength_nm": 510, "reflectance_percent": 47}, "interband_ε2": {"0.5 eV": 47, "0.75 eV": 38, "1 eV": 37, "1.25 eV": 35, "1.5 eV": 28, "2 eV": 22, "3 eV": 19, "5 eV": 15}, "colour_CIELAB": {"L*": 76, "a*": 5, "b*": -1, "C*": 5}, "sunlight_absorbed_by_an_opaque_piece_percent": 42, "daylight_through_a_10_nm_film_percent": 21, "width_of_hyperbolic_range_eV": 0.0, "absorption_of_a_small_sphere_in_water_um2_per_um3": {"400 to 700 nm": 11, "700 to 1350 nm": 4.5}, "mean_interband_ε2_from_800_to_2500_nm": 36}, "structure": {"cell": {"a": 3.877, "c": 16.673}, "sites": [["Ta", "4e", 0, 0, 0.1236], ["Al", "4c", 0, 0.5, 0], ["Al", "4d", 0, 0.5, 0.25], ["Al", "4e", 0, 0, 0.3776]], "relaxed_in": "r²SCAN", "starting_structure": "a calculated one from the Alexandria database"}, "ground_state": {"method": "r²SCAN", "program": "dft", "energy_above_hull_meV_per_atom": 89, "magnetic_order": "none"}, "notes_on_the_results": {"notes": ["The free electrons' plasma energy is 4.32 eV (4.7 across c and 3.3 along c). The plasmon is given for light polarised across c, where the crystal conducts best. That polarisation's ε₁ first rises through zero at 0.98 eV, but with an ε₂ of 39 that is too damped to count as a plasmon. The lowest zero that is sharp, or has little loss, is the plasmon at 17.90 eV.", "For light polarised across c, the ε₂ of the transitions between bands is already over 1 at 0.3 eV, the lowest energy that is looked at, so no onset is given. A clear window, in which it stays under 1 just above the plasmon, is looked for only where the plasmon lies under 5 eV.", "At 633 nm, by axis, ε is −0.74 + 16i across c and 3.3 + 37i along c. Depending on the polarisation, it reflects 51% across c and 62% along c, a contrast of 11 points.", "Between 0.5 and 5 eV, a small sphere of it in water absorbs with its most prominent peak at 2.28 eV, where its cross-section for each volume is 13 μm² per μm³ and ε is 3.2 + 12i for the polarisation that absorbs most. By 5 eV that cross-section has risen further, to 35. The sphere's plasmon needs ε₁ near −3.5 and a small ε₂.", "From 2.17 eV to 3.89 eV, ε₁ is negative for one polarisation and positive for another, and that is the widest of several such stretches. But to count as hyperbolic it has to be larger in size than ε₂ in both, and no such range is 0.05 eV wide. Within that stretch it comes nearest at 3.16 eV, where ε is 7.4 + 18i across c and −9.0 + 16i along c.", "The remaining notes are on the crystal's structure and ground state.", "The crystal lies 89 meV per atom above another structure of this formula, a measured one (COD 4312726) in space group I4/mmm too but with its atoms arranged differently."]}, "run_times": {"this_property": ["r²SCAN single point with independent-particle optics (8 atoms, 512 k-points, 73 bands, k·p interpolation between the k-points): 55 s on 4 vCPUs (Intel Xeon)."]}}